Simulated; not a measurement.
{"formula": "Ca2V2O7", "space_group": "C2/m", "property": "point defect", "of": {"defect": "La on Ca's site"}, "method": {"name": "HSE06 supercell at one k-point, with the atoms held where r²SCAN left them after a search in PBEsol, and corrected for its size", "program": "VASP 6.6.1, with our DFT code for the band gap and the permittivities, and pydefect 0.10.1 for the correction"}, "notes": ["Charges from +1 to −1 were calculated, in a supercell of 66 atoms whose images lie 9.9 Å apart. There, at one mean-value k-point, away from Γ, VASP relaxed ten defect structures with PBEsol, and then, with r²SCAN, the best at each charge that the defect held. A relaxation stops, often at its first step in the second functional, once it is predicted to gain under 4 meV more in the first or 8 meV in the second, and that gain is counted. One that runs out of steps may have up to 50 meV left. The size correction (after Kumagai and Oba) uses a static permittivity of 8.1 to 10.2 by axis.", "Only the nearest neighbours are listed, so longer bonds may be left out.", "In such a compound of V, HSE06's gap may be too wide as well as too narrow, and the levels' depths err with it.", "The remaining notes are on the crystal's structure and ground state.", "In our tests on thirteen oxides of pentavalent V, the gap in r²SCAN was from 13% narrower than the measured one to 30% wider, and more often wider."], "caution": "Some of these results are doubtful; see the notes after them.", "values": {"host_band_gap_eV": 4.78, "stable_charges": [1, 0], "further_charges_may_be_stable": true, "transition_levels": [{"charges": "+1/0", "above_valence_band_eV": 3.7, "below_conduction_band_eV": 1.08}]}, "structure": {"cell": {"a": 7.221, "b": 9.262, "c": 4.951, "beta": 102.31}, "sites": [["Ca", "4g", 0, 0.3054, 0], ["V", "4i", 0.225, 0, 0.4105], ["O", "2c", 0, 0, 0.5], ["O", "4i", 0.3864, 0, 0.7123], ["O", "8j", 0.2408, 0.1503, 0.2227]], "relaxed_in": "r²SCAN", "starting_structure": "a calculated one from the Alexandria database"}, "ground_state": {"method": "r²SCAN", "program": "our DFT code", "energy_above_hull_meV_per_atom": 0, "magnetic_order": "none"}, "notes_on_the_results": {"notes": ["VASP then ran HSE06 on two of the defect's structures and on the perfect cell, with the atoms held. Those are the states that were stable in r²SCAN or might become so, with any other spin that lay lowest in PBEsol but that neither of the two could hold, and the hybrid hasn't tested any other charge. The valence-band top is the perfect cell's highest level, moved by r²SCAN's step from its k-point to the true top, and the gap of 4.8 eV is HSE06's by our DFT code.", "As the Fermi level rises through the gap, the defect's charge goes from +1 to 0. (+1/0) lies 3.70 eV above the valence-band top and 1.08 eV below the conduction-band bottom. No negative state was found to be stable in the gap (but no starting structure put a second electron into the first one's distortion).", "Counting from the valence-band top, the study from r²SCAN's energies, in the same gap, has (+1/0) at 3.61 eV. That study's energy at a charge of 0 isn't plain r²SCAN's, whose self-interaction tends to spread a carrier. The trapped electron's energy is taken from its orbital, as calculated in the same structure without that carrier.", "At a charge of +1, it has 6 O at 2.36 to 2.43 Å, where Ca had 6 O at 2.34 to 2.40 Å. At a charge of 0, with one unpaired electron and 84% of the atoms' spin on one V, it has 6 O at 2.25 to 2.49 Å, where Ca had 6 O at 2.34 to 2.40 Å.", "At a charge of 0, HSE06 leaves a force of 1.0 eV/Å, net of any in the perfect cell, on an atom, so that state might gain up to some tenths of an eV by relaxing. With self-interaction taken out, the study in r²SCAN traps an electron 1.16 eV from the conduction-band bottom, at a charge of 0. Methods can differ by half an eV or more on such a carrier, even on one structure.", "Where La has a partly filled d or f shell, its levels are less sure, since its structures and spins come from semilocal functionals, and a hybrid too can misplace such a shell. At a charge of −1 the extra electrons spread widely from each of the search's usual starting structures that settled in PBEsol, whose conduction band lies too low. So four distorted starting structures were relaxed again at a k-point where that band lies 0.09 eV higher. None gave a settled structure with those electrons localised in the gap. A DX centre isn't ruled out."], "on_the_method": {"known_error": "Twenty donors' levels were 0.13 eV from measured ones on average, but the eight deeper than 0.1 eV were 0.3 off and the worst 1.2."}}, "run_times": {"this_property": ["Our DFT code, r²SCAN single point (11 atoms, 60 k-points): 8 s on 4 vCPUs (AMD EPYC).", "Our DFT code, HSE06 single point with band energies (11 atoms, 36 k-points, bands at 4 k-points): 43 s on 16 vCPUs (AMD EPYC).", "Our DFT code, r²SCAN single point with band energies (11 atoms, 135 k-points, bands at 4 k-points): 10 s on 4 vCPUs (AMD EPYC).", "Our DFT code, r²SCAN DFPT Γ-point phonons, permittivity and Born charges with their ground state (11 atoms, 60 k-points, further k-points of its own for the field's response): 19 s on 16 vCPUs (AMD EPYC).", "pydefect, finite-size charge corrections, 18 runs: 2 to 4 s each on 4 vCPUs (Intel Xeon), summing to 47 s.", "Its runs, timed or not, include those on the perfect crystal, and the semilocal search for the defect's structures."]}}